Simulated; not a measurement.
{"material": "amorphous Si₇₂Zn₂₈ oxide", "nominal_atomic_percent": {"O": 63.24, "Si": 26.47, "Zn": 10.29}, "how_its_cells_were_made": "The learned potential PET-MAD-S 1.6 cooled 6 melts of about 98 atoms (starting temperature 3900 to 4300 K) at 86 to 96 K/ps, with its pressure corrected to DFT's, to 45% of their starting temperature, and then to 300 K in a few ps. VASP, in r²SCAN+rVV10 without spin, then relaxed each glass's atoms and volume at 0 K. Springs kept the hot anions from pairing. So fast a quench leaves more disorder than a real glass has, and the composition may really crystallise or unmix.", "cell": "Number 1 of 6. One cell's values scatter about the glass's.", "atoms_in_the_cell": {"O": 62, "Si": 26, "Zn": 10}, "structure": {"method": "A learned potential's quench, last relaxed in r²SCAN+rVV10 by our DFT code.", "cubic_cell_side_angstrom": 11.369, "positions_angstrom": {"O": [[5.82, 4.01, 8.92], [7.73, 7.64, 9.46], [6.06, 6.58, 11.08], [11.14, 6.7, 6.7], [0.27, 9.55, 3.51], [5.71, 0.03, 1.73], [3.5, 2.87, 1.8], [4.37, 5.34, 1.27], [9.78, 8.52, 7.94], [5.54, 7.39, 3.71], [3.45, 4.3, 7.84], [6.58, 1.61, 11.13], [7.34, 0.28, 4.21], [3.06, 11.33, 1.54], [7.73, 1.75, 2.12], [0.0, 0.02, 8.49], [1.0, 9.81, 0.96], [1.43, 5.49, 8.88], [3.3, 1.02, 9.97], [8.71, 3.92, 9.5], [7.69, 8.31, 0.67], [1.8, 9.31, 6.3], [9.37, 9.47, 10.39], [4.11, 2.11, 5.05], [2.12, 5.14, 2.36], [0.79, 4.28, 6.29], [4.54, 2.03, 7.6], [9.1, 2.17, 4.42], [11.16, 0.44, 4.88], [6.53, 2.85, 4.16], [10.65, 2.22, 6.66], [2.87, 7.37, 0.09], [0.67, 0.55, 2.49], [0.78, 8.09, 8.83], [7.91, 9.35, 5.41], [1.99, 1.91, 6.65], [2.21, 3.89, 10.75], [11.03, 4.51, 10.64], [2.38, 6.33, 6.57], [0.82, 6.12, 4.4], [5.48, 4.05, 6.21], [2.83, 9.98, 9.13], [7.8, 1.16, 8.64], [8.11, 10.95, 0.79], [0.75, 2.95, 8.7], [4.36, 4.4, 3.81], [10.1, 6.21, 9.02], [7.74, 10.02, 8.4], [6.49, 11.34, 6.63], [3.83, 6.7, 8.84], [4.44, 9.07, 2.09], [9.03, 0.25, 6.25], [0.58, 7.36, 2.09], [4.5, 10.13, 11.11], [3.63, 11.25, 6.51], [2.26, 11.04, 4.35], [9.94, 9.11, 1.59], [8.74, 5.96, 11.23], [4.11, 9.3, 4.82], [1.16, 1.07, 0.05], [2.88, 7.44, 3.39], [5.39, 11.09, 8.96]], "Si": [[7.66, 1.8, 3.72], [3.55, 1.47, 6.43], [0.93, 5.87, 5.98], [9.99, 1.33, 5.48], [2.91, 10.15, 5.55], [1.59, 6.52, 3.05], [8.79, 9.52, 0.54], [4.22, 8.29, 3.56], [9.58, 5.1, 10.09], [0.74, 2.86, 7.04], [7.66, 10.91, 5.61], [3.99, 10.93, 9.75], [0.74, 11.06, 3.85], [8.66, 8.89, 9.04], [7.59, 7.07, 10.99], [4.9, 3.6, 7.66], [3.66, 4.35, 2.33], [2.81, 5.77, 8.02], [1.45, 0.01, 1.19], [0.11, 8.92, 2.01], [5.12, 3.35, 4.77], [0.97, 4.19, 9.77], [4.44, 10.53, 1.3], [6.78, 11.32, 8.23], [10.88, 7.33, 8.18], [7.01, 0.78, 1.02]], "Zn": [[5.29, 5.71, 9.61], [7.3, 2.76, 9.84], [4.63, 7.26, 0.86], [2.6, 5.55, 0.23], [9.62, 0.59, 8.35], [1.03, 9.86, 7.92], [2.99, 2.19, 0.16], [1.34, 0.83, 9.54], [6.8, 8.3, 4.56], [2.51, 8.18, 9.82]]}}, "density": {"method": "The volume that VASP's r²SCAN+rVV10 gave after the learned potential's quench.", "known_error": "It was 4% from the measured density (root mean square) in 45 oxide glasses and dense films.", "g_per_cm3": 2.69}, "thermal_conductivity": {"method": "Calculated by the harmonic theory of Allen and Feldman, in r²SCAN+rVV10 without spin, by our plane-wave PAW DFT code. That relaxed the cell's atoms again at its volume, to 0.003 eV/Å, and found its force constants by perturbation theory, at 500 eV and Γ. They were interpolated to 4×4×4 wavevectors, with the long-ranged forces of the Born charges. A mode's diffusivity sums its couplings to the others by the heat flux, and we gave that sum's delta function a Gaussian's standard deviation of 1.4 meV, which is four spacings of the lower half of the modes. The modes have Bose–Einstein statistics, and the structure is frozen at every temperature. Anharmonicity, the long free paths of sound waves, any electrons' heat and a film's interfaces are left out.", "known_error": "It usually reads low, and it failed its check on films. For about 55 bulk oxide glasses at room temperature, it gave a median 0.8 of the measured value, and 0.65 to 1.1 for eight in ten. About a quarter of those were measured as diffusivities, which we multiplied by our own heat capacities. For 19 oxide and nitride films the median was 0.8 too, but that range was 0.5 to 1.6, and it predicted the changes between one laboratory's films no better than assuming none. In–Zn and In–Ga–Zn oxides read 0.45 to 0.75, and no oxide of Hf or Zr could be checked. Other temperatures are nearly unchecked, and the cold values can be much lower still, as Si₃N₄'s was at 100 K.", "at_300_k_w_per_m_k": 0.739, "along_x_y_and_z_at_300_k_w_per_m_k": [0.863, 0.669, 0.685], "by_temperature_w_per_m_k": {"100 K": 0.407, "150 K": 0.541, "200 K": 0.63, "250 K": 0.692, "300 K": 0.739, "400 K": 0.803, "500 K": 0.843, "600 K": 0.869}}, "dielectric_response": {"method": "Perturbation theory in r²SCAN+rVV10 by our DFT code, on a shifted 2×2×2 mesh, with the ions' part from the harmonic modes at Γ. One soft mode can dominate that part in a cell.", "known_error": "These weren't themselves checked against measurements. In 356 oxide cells both constants were a median 2% above those of a method in VASP, whose static constant erred by about 25% against measured oxides. That one was 1.6 to 1.8 times too high for five of nine films with much La or Zr, and only 0.4 to 0.6 of the four highest measured constants, those of Nb₂O₅, SrTa₂O₆, LaLuO₃ and a bismuth borate.", "electronic_dielectric_constant": 2.33, "static_dielectric_constant": 4.84, "mean_born_charges_e": {"O": -1.63, "Si": 3.17, "Zn": 1.9}}, "run_times": ["r²SCAN+rVV10 relaxation, perturbation theory with a field and Allen–Feldman sums in our DFT code (98 atoms): 460 s on 16 vCPUs (AMD EPYC)."]}